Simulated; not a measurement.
{"formula": "Sc3MgRu2", "space_group": "P4/mmm", "property": "shifts of the vibrations at Γ with pressure", "method": {"name": "harmonic modes at Γ, from force constants by perturbation theory in r²SCAN, in cells with 2% less and more volume, with the shape and atoms relaxed", "program": "The DFT code, with our own scripts for the modes and their slopes", "known_error": "In our only test on a metal, Sb, the slope was nearly twice the measured one, while in 14 insulators without moments, half of 62 measured slopes, all under 10 cm⁻¹ per GPa, were met within 0.4."}, "notes": ["A Grüneisen parameter is −d ln ν/d ln V, and a slope is that times the frequency over the bulk modulus, both at zero pressure and 0 K.", "In our tests, two codes' Grüneisen parameters differed by up to 0.15 for lines above 170 cm⁻¹, and mostly by up to 0.4 for those from 90 to 150, and none under 90 was compared. For a line near 90 cm⁻¹ that pressure softens fast, they were −5.9 and −4.4.", "In our tests on 20 non-magnetic metals in r²SCAN, 1.5 times the k-points along each axis changed the highest line's Grüneisen parameter by 3% or less in 18, and by 10 and 14% in the other two.", "The k-points can move a metal's low modes far: in our tests a denser mesh raised one by half in one metal, and made a large imaginary one real in another."], "caution": "Some of these results are doubtful; see the notes after them.", "structure": {"cell": {"a": 3.243, "c": 10.778}, "sites": [["Sc", "1a", 0, 0, 0], ["Sc", "2g", 0, 0, 0.2852], ["Mg", "1d", 0.5, 0.5, 0.5], ["Ru", "2h", 0.5, 0.5, 0.1528]], "relaxed_in": "r²SCAN", "starting_structure": "a calculated one from the Materials Project"}, "values": {"highest_mode_slope_cm-1_per_GPa": 4.0, "highest_mode_gruneisen_parameter": 1.01, "least_gruneisen_parameter_of_modes_from_50_cm-1": 0.7, "modes": [{"frequency_cm-1": 86, "symmetry": "Eg", "allowed_in": "Raman", "gruneisen_parameter": 1.7, "slope_cm-1_per_GPa": 1.8, "kinetic_energy_and_motion": "Ru 58%, Sc 42%"}, {"frequency_cm-1": 110, "symmetry": "Eu", "allowed_in": "infrared", "gruneisen_parameter": 1.2, "slope_cm-1_per_GPa": 1.6, "kinetic_energy_and_motion": "Sc 69%, Mg 23%"}, {"frequency_cm-1": 125, "symmetry": "A1g", "allowed_in": "Raman", "gruneisen_parameter": 0.9, "slope_cm-1_per_GPa": 1.4, "kinetic_energy_and_motion": "Ru 83%, Sc 17%"}, {"frequency_cm-1": 163, "symmetry": "A2u", "allowed_in": "infrared", "gruneisen_parameter": 1.6, "slope_cm-1_per_GPa": 3.2, "kinetic_energy_and_motion": "Mg 59%, Ru 28%"}, {"frequency_cm-1": 176, "symmetry": "Eu", "allowed_in": "infrared", "gruneisen_parameter": 1.72, "slope_cm-1_per_GPa": 3.8, "kinetic_energy_and_motion": "Sc 43%, Mg 34%, Ru 23%"}, {"frequency_cm-1": 183, "symmetry": "Eg", "allowed_in": "Raman", "gruneisen_parameter": 1.22, "slope_cm-1_per_GPa": 2.8, "kinetic_energy_and_motion": "Sc 58%, Ru 42%"}, {"frequency_cm-1": 206, "symmetry": "Eu", "allowed_in": "infrared", "gruneisen_parameter": 2.12, "slope_cm-1_per_GPa": 5.5, "kinetic_energy_and_motion": "Sc 50%, Mg 36%"}, {"frequency_cm-1": 243, "symmetry": "A2u", "allowed_in": "infrared", "gruneisen_parameter": 1.93, "slope_cm-1_per_GPa": 5.9, "kinetic_energy_and_motion": "Sc 56%, Mg 28%, Ru 16%"}, {"frequency_cm-1": 259, "symmetry": "A1g", "allowed_in": "Raman", "gruneisen_parameter": 0.7, "slope_cm-1_per_GPa": 2.3, "kinetic_energy_and_motion": "Sc 83%, Ru 17%"}, {"frequency_cm-1": 315, "symmetry": "A2u", "allowed_in": "infrared", "gruneisen_parameter": 1.01, "slope_cm-1_per_GPa": 4.0, "kinetic_energy_and_motion": "Sc 94%"}], "bulk_modulus_GPa": 80, "percent_change_of_axes_for_1_percent_of_volume": {"a": 0.18, "c": 0.64}}, "ground_state": {"method": "r²SCAN", "program": "dft", "energy_above_hull_meV_per_atom": 0, "magnetic_order": "none"}, "notes_on_the_results": {"notes": ["If it's really a metal, free electrons largely hide the infrared lines.", "A separate calculation of its harmonic spectrum, by frozen waves, found no imaginary mode at its own wavevectors."]}, "run_times": {"this_property": ["r²SCAN relaxation in a fixed cell, 5 runs (6 atoms, 726 k-points): from 7 s (2 steps) to 11 s (4 steps) on 16 vCPUs (AMD EPYC), summing to 46 s.", "r²SCAN DFPT Γ-point phonons with their ground state, 3 runs (6 atoms, 726 k-points): 2.2 to 2.4 min each on 16 vCPUs (AMD EPYC), summing to 7.0 min.", "Together these used 2.1 vCPU-hours."]}}